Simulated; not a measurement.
{"formula": "AuRhTeO6", "space_group": "P-31c", "property": "refractive index and optical absorption", "method": {"name": "r²SCAN by independent particles, moved to HSE06's gap, without excitons, local fields, phonons or spin–orbit coupling", "program": "dft", "known_error": "Our tests don't cover a spectrum that fails its checks."}, "notes": ["Optical spectrum by independent particles, in the DFT code with r²SCAN, without excitons, local fields, phonons or spin–orbit coupling. Every transition is moved up by 0.87 eV, which makes the least direct gap 0.99 eV, as in HSE06. That is also its band gap.", "The remaining notes are on the crystal's structure and ground state.", "r²SCAN can choose the wrong magnetic order, or give one to a crystal that really has none."], "caution": "Some of these results are doubtful; see the notes after them.", "structure": {"cell": {"a": 5.184, "c": 9.21}, "sites": [["Au", "2b", 0, 0, 0], ["Rh", "2c", "1/3", "2/3", 0.25], ["Te", "2d", "2/3", "1/3", 0.25], ["O", "12i", 0.006, 0.3668, 0.633]], "relaxed_in": "r²SCAN", "starting_structure": "a calculated one from the Alexandria database"}, "values": {"refractive_index_at_589_nm": null, "onset_of_direct_absorption_at_1_per_μm_eV": null}, "ground_state": {"method": "r²SCAN", "program": "dft", "energy_above_hull_meV_per_atom": 105, "magnetic_order": "antiferromagnetic", "kind_of_order_is_decided_in_this_method": false}, "notes_on_the_results": {"notes": ["The unshifted direct gap is under 0.15 eV. The dipoles grow as one over that gap, and a shift doesn't shrink them, so the absorption near the edge can be far too high. So none of the figures in these notes is given as a value.", "The transition across r²SCAN's least direct gap, at L, is weak: its Kane energy 2|p|²/m is 0.15 eV, as a mean over polarisations (0.22 across c and 0.00 along c). No transition at that point up to 3.0 eV higher has a mean Kane energy of 1 eV. But absorption is strong just above that gap, from transitions at other k-points, so this one doesn't describe the edge, which is given no Kane energy.", "Averaged over polarisations, absorption reaches 1 per μm (10⁴ cm⁻¹) at 0.99 eV, which is at the band gap of 0.99 eV, and 10 per μm at 1.00 eV. At 589 nm (2.10 eV) it is 64 per μm.", "The polarisations' onsets lie close together: their spread, from where one reaches 1 per μm to where all do, is 0.04 eV.", "Up to 8 eV, the mean ε₂, smoothed by 0.1 eV, has peaks of 38 at 1.4 eV, 7.7 at 4.6 eV and 6.0 at 6.9 eV.", "With the ions held, the mean permittivity is 18.90 in the static limit, for a long-wave index of 4.35 and a birefringence of 0.016. At 589 nm the mean refractive index is 1.53 (1.75 across c and 1.08 along c), with a birefringence of 0.673. That photon's energy lies above the direct gap, so the index there is the real part of a complex one, and can change fast with the wavelength. The mean index doesn't rise from 656 nm to 486, where it is 2.01 and 0.93, so it has no Abbe number.", "Sunlight (AM1.5G) offers 48.9 mA/cm² above the band gap of 0.99 eV, of which a film 500 nm thick on a mirror, with no reflection at its front, absorbs 48.9. With only the radiative loss of a perfect absorber with that gap, the film's efficiency would be 31.5%.", "The shift exceeds the gap that it corrects, so the strength of the absorption near the edge is uncertain. In a magnet one shift for all transitions is crude, and those within an ion's own shell, which colour many such crystals, are missing. If p, d or f levels of Au and Te form a band edge, spin–orbit coupling mixes them, which can brighten a weak or forbidden transition, though not one that parity forbids.", "The remaining notes are on the crystal's structure and ground state.", "The magnetic order is undecided, since the states that were compared may fill their orbitals differently.", "Without a U, the gap in r²SCAN of a compound with moments on an open d shell can be several times too narrow."]}, "run_times": {"this_property": ["HSE06 single point with band energies, 2 runs (18 atoms, 48 k-points, spin-polarised): 61 s (bands at 5 k-points) and 64 s (bands at 6 k-points) on 16 vCPUs (AMD EPYC).", "PBEsol+U single point (18 atoms, 18 k-points, spin-polarised): 6 s on 4 vCPUs (AMD EPYC).", "HSE06 single point (18 atoms, 48 k-points, spin-polarised): 37 s on 16 vCPUs (AMD EPYC).", "r²SCAN single point with independent-particle optics (18 atoms, 196 k-points, 147 bands, k·p interpolation between the k-points, spin-polarised): 47 s on 16 vCPUs (AMD EPYC).", "r²SCAN single point with independent-particle optics (18 atoms, 196 k-points, 1 k-point for the optics, 31 empty bands, spin-polarised): 31 s on 16 vCPUs (AMD EPYC).", "Together these used 64 vCPU-minutes."]}}